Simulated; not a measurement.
{"formula": "TiFePt6", "space_group": "P4/mmm", "property": "Bader charges", "method": {"name": "r²SCAN, with Bader's analysis of the density", "program": "our DFT code", "known_error": "In our tests on over 100 crystals, our DFT code's and VASP's mean charges of an element differed by 0.01 e in the median, and by about 0.3 e at most, in perchlorates, where our DFT code's match a calculation with all the electrons."}, "notes": ["Sites are numbered by element in the order of the structure's list, and are given only where an element's atoms differ by 0.05 e or more.", "A Bader charge is not an oxidation state: in a salt it's usually smaller, and in an alloy it also counts how the atoms share the space.", "Our own script averages the atoms' charges, and gives any maximum of the density on a bond between two like atoms of a non-metal or metalloid to those atoms.", "Electrons between the atoms, as in an electride, count as an atom's unless the density has a maximum there.", "The values leave out spin–orbit coupling.", "The remaining notes are on the crystal's structure and ground state.", "r²SCAN can give a metal moments that are too large, or that the real one lacks, and can choose the wrong order."], "values": {"mean_charges_e": {"Ti": 1.7, "Fe": 1.04, "Pt": -0.46}, "charges_of_unlike_sites_e": {"Pt1": -0.52, "Pt2": -0.39, "Pt3": -0.46}, "mean_basin_volumes_Å3": {"Ti": 8.7, "Fe": 9.7, "Pt": 16.7}}, "structure": {"cell": {"a": 3.9, "c": 7.81}, "sites": [["Ti", "1a", 0, 0, 0], ["Fe", "1b", 0, 0, 0.5], ["Pt", "1c", 0.5, 0.5, 0], ["Pt", "1d", 0.5, 0.5, 0.5], ["Pt", "4i", 0, 0.5, 0.2487]], "relaxed_in": "r²SCAN", "starting_structure": "a calculated one from the Alexandria database"}, "ground_state": {"method": "r²SCAN", "program": "our DFT code", "energy_above_hull_meV_per_atom": 0, "magnetic_order": "antiferromagnetic"}, "run_times": {"this_property": ["Our DFT code, r²SCAN single point with Bader charges (16 atoms, 400 k-points, spin-polarised): 41 s on 16 vCPUs (AMD EPYC)."]}}